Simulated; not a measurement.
{"formula": "Au3Ge2", "space_group": "P-1", "property": "relaxed structure and formation energy", "method": {"name": "r²SCAN", "program": "dft", "known_error": "On alloys and other crystals with few anions or none in our tests, it missed measured formation enthalpies by 0.05 eV per atom and volumes by 1.5% on average. Its competing phases and elements may have used any of our builds. Put on one zero, their energies agreed within 0.13 meV per atom in nine of ten, but about one magnetic run in fifty ended in another state."}, "notes": ["DFT took every step of the relaxation. No distortion of lower symmetry was looked for, except any that an order of spins or orbitals brings, so the crystal may be unstable against one.", "The values with spin–orbit coupling rest on a further run, with no atom moved. All the others leave it out.", "The hull is built from a list of measured and predicted phases of these elements, in the same method. Most of those were relaxed by a learned potential and then loosely by DFT, which in a few left the potential's cell as it was.", "In our tests the cohesive energies of 22 transition metals missed by 0.4 eV per atom on average, and a compound carries its elements' errors in proportion.", "The states at the Fermi level are averaged over about 0.1 eV.", "A label such as Au1 counts that element's sites, in the structure's order.", "The formation energy is relative to fcc Au and diamond Ge.", "Our list of phases has no other structure of this formula, so none was compared."], "structure": {"cell": {"a": 5.271, "b": 5.829, "c": 6.754, "alpha": 84.06, "beta": 78.41, "gamma": 68.93}, "sites": [["Au", "2i", 0.0298, 0.3815, 0.3123], ["Au", "2i", 0.4034, 0.9828, 0.8235], ["Au", "2i", 0.4736, 0.5576, 0.2504], ["Ge", "2i", 0.0871, 0.7268, 0.0257], ["Ge", "2i", 0.2601, 0.9044, 0.4991]], "relaxed_in": "r²SCAN", "before_relaxation": {"source": "a calculated one from the Alexandria database", "space_group": "P-1", "cell": {"a": 5.476, "b": 5.63, "c": 6.894, "alpha": 82.71, "beta": 81.4, "gamma": 69.16}, "sites": [["Au", "2i", 0.0193, 0.3908, 0.319], ["Au", "2i", 0.4103, 0.984, 0.8202], ["Au", "2i", 0.4698, 0.5528, 0.2408], ["Ge", "2i", 0.0767, 0.7352, 0.0165], ["Ge", "2i", 0.2642, 0.8987, 0.4955]]}}, "values": {"formation_energy_eV_per_atom": 0.115, "energy_above_hull_meV_per_atom": 115, "cohesive_energy_eV_per_atom": 3.49, "band_gap_eV": 0.0, "states_at_fermi_level_per_eV_per_atom": 0.3, "unenhanced_sommerfeld_coefficient_mJ_per_K2_per_mol_of_atoms": 0.71, "density_g_per_cm3": 12.9, "volume_Å3_per_atom": 18.96, "magnetic_order": "none", "formation_energy_with_spin_orbit_eV_per_atom": 0.11, "band_gap_with_spin_orbit_eV": 0.0, "states_at_fermi_level_with_spin_orbit_per_eV_per_atom": 0.31, "dimensions_of_bonding": 3, "is_polar": false, "nearest_neighbours_Å": {"Au–Ge": 2.55}, "neighbours": {"Au1": "4 Ge at 2.67 to 2.87 Å and 4 Au at 2.82 to 3.00 Å", "Au2": "4 Ge at 2.59 to 2.71 Å and 4 Au at 2.83 to 3.05 Å", "Au3": "4 Ge at 2.55 to 3.06 Å and 4 Au at 2.82 to 3.05 Å", "Ge1": "6 Au at 2.60 to 2.78 Å and 1 Ge at 2.98 Å", "Ge2": "6 Au at 2.55 to 3.06 Å and 1 Ge at 2.56 Å"}, "lowest_mixture_of_other_formulas": [{"formula": "Au", "share_of_atoms": 0.6}, {"formula": "Ge", "share_of_atoms": 0.4}], "energy_above_that_mixture_meV_per_atom": 115}, "notes_on_the_results": {"notes": ["No lower state came from starting with parallel spins."]}, "run_times": {"relaxation_and_ground_state": ["The learned potential PET-MAD, first guess at the structure, which DFT may not use (10 atoms): 13 s on 4 vCPUs (AMD EPYC).", "r²SCAN single point, 2 runs (10 atoms, spin-polarised): 29 s (48 k-points) and 36 s (60 k-points) on 4 vCPUs (Intel Xeon).", "r²SCAN single point, 8 runs (10 atoms): from 7 s (192 k-points, spin-polarised, light settings) to 51 s (528 k-points) on 16 vCPUs, summing to 2.5 min.", "r²SCAN relaxation, 7 runs (10 atoms): from 7 s (210 k-points, 2 steps) to 2.8 min (210 k-points, 16 steps) on 16 vCPUs, summing to 7.2 min.", "r²SCAN single point with band energies (10 atoms, 252 k-points, bands at 650 k-points): 36 s on 16 vCPUs (Intel Xeon).", "r²SCAN single point with density of states (10 atoms, 120 k-points, 960-point k-mesh for the density of states): 19 s on 16 vCPUs (Intel Xeon).", "r²SCAN+SOC single point with density of states (10 atoms, 120 k-points, 960-point k-mesh for the density of states): 2.5 min on 16 vCPUs (Intel Xeon).", "Together these used 3.6 vCPU-hours."]}}